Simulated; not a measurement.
{"formula": "Ba2Au3Sn4Sb", "space_group": "P-4m2", "property": "Mössbauer parameters", "of": {"nucleus": "121Sb"}, "method": {"name": "r²SCAN", "program": "dft", "known_error": "In our tests its isomer shifts missed 16 measured ones by 0.5 mm/s on average, and its quadrupole couplings missed 83 measured ones of various elements, three of them Sb's, by 10% in the median."}, "notes": ["The parameters are for atoms at rest. Velocities are for the γ ray of 37.13 keV. The coupling is eQVzz, for the ground level's tabulated quadrupole moment Q of −543 mb (Stone, IAEA, INDC(NDS)-0833, 2021).", "The isomer shift is against InSb, from the density at the nucleus by a straight line that is fitted to the measured shifts of 16 sites. In our tests that line put InSb itself at +0.47 mm/s, and not at zero. How well it ranks similar crystals hasn't been tested.", "Spin–orbit coupling is left out, which can move the gradients at and beside Au, Sn and Sb. In our tests it moved some heavy elements' by next to nothing, and Bi's in Bi₂Se₃ by over half.", "The remaining notes are on the crystal's structure and ground state.", "r²SCAN puts grey tin, the reference for Sn, about 0.1 eV per atom too far below white tin, the metal (against the real difference in Mehl et al., arXiv:2010.07168). So a metal's formation energy can be about 0.1 eV too high for each Sn atom, as our fit to measured intermetallics also finds, with a wide scatter. That changes its energy above the hull only where elemental Sn is a competing phase."], "structure": {"cell": {"a": 4.996, "c": 11.101}, "sites": [["Ba", "2g", 0, 0.5, 0.2514], ["Au", "1a", 0, 0, 0], ["Au", "2g", 0, 0.5, 0.6185], ["Sn", "1c", 0.5, 0.5, 0.5], ["Sn", "1d", 0, 0, 0.5], ["Sn", "2g", 0, 0.5, 0.8633], ["Sb", "1b", 0.5, 0.5, 0]], "relaxed_in": "r²SCAN", "starting_structure": "a calculated one from the Alexandria database"}, "values": {"sites": {"Sb": {"isomer_shift_mm_per_s": -1.93, "quadrupole_coupling_mm_per_s": 7.93, "Vzz_1e21_V_per_m2": -18.1, "asymmetry": 0, "Vzz_axis": "along c"}}}, "ground_state": {"method": "r²SCAN", "program": "dft", "energy_above_hull_meV_per_atom": 75, "magnetic_order": "none"}, "notes_on_the_results": {"notes": ["By Löwdin's projections, Sb's valence shell holds 1.62 s and 3.29 p electrons, of which the p orbital along the axis of Vzz holds 1.20 electrons, and the two across it 1.05 each on average. These counts move charge from anions to cations, so they compare only between sites with like neighbours, and to about 0.03 electron. In our tests an imbalance of under 0.2 electron followed the gradient poorly. In a few test crystals an s electron was worth about −19 mm/s of shift, and a p electron +1."]}, "run_times": {"this_property": ["r²SCAN single point with electric field gradients (10 atoms, 1,440 k-points): 29 s on 16 vCPUs (AMD EPYC).", "r²SCAN single point with electric field gradients (10 atoms, 648 k-points): 79 s on 4 vCPUs (Intel Xeon).", "r²SCAN single point (10 atoms, 294 k-points): 83 s on 4 vCPUs (Intel Xeon).", "Together these used 19 vCPU-minutes."]}}